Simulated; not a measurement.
{"formula": "PtRuO4", "space_group": "P2_1/c", "property": "band gap and magnetic moments under pressure", "method": {"name": "r²SCAN, from cells of slightly less and more volume with the shape and atoms relaxed, at 0 K", "program": "dft", "known_error": "In our tests of r²SCAN on nine mostly stiff crystals without moments, the gap's dE/d ln V was on average 1.0 eV from the measured one and its dE/dP 7 meV per GPa, though a soft crystal's error per GPa can be many times that, and those tests say nothing of a magnet's slopes."}, "notes": ["The slopes leave out spin–orbit coupling, which can change them.", "The remaining notes are on the crystal's structure and ground state.", "The magnetic orders were compared without spin–orbit coupling, which is strong on Ru, and can change which is lowest.", "r²SCAN can choose the wrong magnetic order, or give one to a crystal that really has none."], "caution": "The crystal's structure or ground state is in some doubt; see the notes after the results.", "structure": {"cell": {"a": 5.488, "b": 4.544, "c": 5.486, "beta": 110.19}, "sites": [["Pt", "2a", 0, 0, 0], ["Ru", "2d", 0.5, 0, 0.5], ["O", "4e", 0.1547, 0.1834, 0.3513], ["O", "4e", 0.3511, 0.6909, 0.6546]], "relaxed_in": "r²SCAN", "starting_structure": "a calculated one from the Alexandria database"}, "values": {"gap_slope_with_pressure_meV_per_GPa": 14.6, "gap_slope_with_log_volume_eV": -3.74, "least_direct_gap_slope_with_log_volume_eV": -3.61, "log_moment_slope_with_log_volume": 0.99, "hydrostatic_bulk_modulus_GPa": 255}, "ground_state": {"method": "r²SCAN", "program": "dft", "energy_above_hull_meV_per_atom": 0, "band_gap_eV": 0.4, "band_gap_with_spin_orbit_eV": 0.4, "magnetic_order": "antiferromagnetic"}, "notes_on_the_results": {"notes": ["With 1% less and more volume (steps of 0.01 in ln V), and the shape and atoms relaxed, in the same magnetic order, the pressure changes by +2.59 and −2.52 GPa, which is a bulk modulus of 255 GPa. Each 1% of volume changes a by 0.45%, b by 0.26% and c by 0.43%, and the angles too.", "The r²SCAN gap changes by +39 meV when squeezed and by −36 meV when stretched, so dE/d ln V is −3.74 eV and dE/dP is 14.6 meV per GPa.", "The least direct gap changes by +37 meV when squeezed and by −35 meV when stretched, so its dE/d ln V is −3.61 eV and its dE/dP is 14.1 meV per GPa.", "The integral of the spin density's size, which is 0.26 μB per atom, changes by −0.99% when squeezed and by +0.98% when stretched, so d ln m/d ln V is 0.99.", "The remaining notes are on the crystal's structure and ground state.", "Without a U, the gap in r²SCAN of a compound with moments on an open d shell can be several times too narrow."]}, "run_times": {"this_property": ["r²SCAN relaxation in a fixed cell, 9 runs (24 atoms, 144 k-points, spin-polarised): from 18 s (2 steps) to 99 s (3 steps) on 16 vCPUs, summing to 8.5 min.", "r²SCAN single point with band energies, 3 runs (24 atoms, 144 k-points, bands at 42 k-points, spin-polarised): 15 to 50 s each on 16 vCPUs, summing to 80 s.", "Together these used 2.6 vCPU-hours."]}}